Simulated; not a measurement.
{"formula": "Ag5AuTe3", "space_group": "C2/c", "property": "band gap", "method": {"name": "HSE06, without phonons or spin–orbit coupling, but for the values that name the coupling", "program": "dft", "known_error": "In our tests HSE06 closed several narrow gaps, of up to 0.3 eV, and an optical one of 0.75 eV. A zero can also be false where the real crystal has a lower symmetry."}, "notes": ["The calculation keeps the crystal's symmetry, so it could miss a gap that needs orbitals or charges to order, or atoms to pair.", "The remaining notes are on the crystal's structure and ground state.", "r²SCAN puts Cu's and Ag's filled d levels too high, so such a compound's gap is typically 0.6 to 1.1 eV too narrow, and can close."], "values": {"band_gap_eV": 0.0, "band_gap_with_spin_orbit_eV": 0.0}, "structure": {"cell": {"a": 14.924, "b": 6.066, "c": 9.98, "beta": 104.74}, "sites": [["Ag", "4e", 0, 0.2425, 0.25], ["Ag", "8f", 0.1635, 0.2492, 0.636], ["Ag", "8f", 0.1686, 0.239, 0.1442], ["Au", "4e", 0, 0.7325, 0.25], ["Te", "4a", 0, 0, 0], ["Te", "8f", 0.1676, 0.4992, 0.8811]], "relaxed_in": "r²SCAN", "starting_structure": "a calculated one from the Alexandria database"}, "ground_state": {"method": "r²SCAN", "program": "dft", "energy_above_hull_meV_per_atom": 73, "band_gap_eV": 0.0, "band_gap_with_spin_orbit_eV": 0.0, "magnetic_order": "none"}, "notes_on_the_results": {"notes": ["The bands touch, cross or nearly do, so any gap is under 0.05 eV.", "The band edges aren't followed once the gap has closed, so how far the bands overlap or have crossed is unknown.", "When HSE06 is made self-consistent with spin–orbit coupling, any gap is still under 0.05 eV."]}, "run_times": {"this_property": ["HSE06 single point with band energies (18 atoms, 36 k-points, bands at 3 k-points): 50 s on 16 vCPUs (AMD EPYC).", "HSE06 single point (18 atoms, 36 k-points): 34 s on 16 vCPUs (AMD EPYC).", "HSE06+SOC single point with band energies, 6 runs (18 atoms, 36 k-points): from 17 min (bands at 2 k-points) to 48 min (bands at 15 k-points) on 8 vCPUs, summing to 3.5 h.", "Together these used 28 vCPU-hours."]}}